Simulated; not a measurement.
{"formula": "Zr2N2Se", "space_group": "P6_3/mmc", "property": "Seebeck coefficient against doping and temperature", "of": {"carriers": "holes"}, "method": {"name": "Boltzmann equation at a constant relaxation time, on r²SCAN's bands with spin–orbit coupling", "program": "The DFT code and BoltzTraP2 26.3.1", "known_error": "In our tests on 18 doped crystals with gaps under 1 eV in r²SCAN, it missed 76 measured coefficients by 24 μV/K in the median, and nine in ten by under 100. Our checks add no k-points between the lines that a note describes, so a value can occasionally be off by several times what they show, above all where many bands cross near an edge, as in a supercell."}, "notes": ["Each mass is that of one parabolic band with as many holes and the same conductivity or Seebeck coefficient. Those are of the holes alone, and count the undoped crystal's own among them.", "The values without an axis are for grains of all orientations side by side.", "While one sign of carrier conducts, the coefficient depends on how the relaxation time changes with energy, and not on its length. The second set of values has scattering in proportion to the density of states, which in doped crystals missed measurements by more, nearly always falling short, and sometimes had the wrong sign.", "Doping only moves the Fermi level in the static crystal's bands, which is crude at 10²¹ per cm³. Phonon drag and polarons are left out, and whether the crystal can be so doped or so heated isn't calculated."], "caution": "Some of these results are doubtful; see the notes after them.", "structure": {"cell": {"a": 3.653, "c": 13.259}, "sites": [["Zr", "4f", "1/3", "2/3", 0.0982], ["N", "4f", "1/3", "2/3", 0.5658], ["Se", "2b", 0, 0, 0.25]], "relaxed_in": "r²SCAN", "starting_structure": "a calculated one from the Materials Project"}, "values": {"net_doping_per_cm3": [1e+18, 1e+19, 1e+20, 1e+21], "seebeck_coefficient_microvolt_per_K": {"300 K": [413, 225, 97, 38], "600 K": [526, 342, 174, 70], "900 K": [79, 391, 234, 102]}, "seebeck_coefficient_with_scattering_by_density_of_states_microvolt_per_K": {"300 K": [348, 159, 29, 12], "600 K": [436, 249, 84, 20], "900 K": [37, 291, 135, 33]}, "seebeck_coefficient_by_axis_microvolt_per_K": {"a": {"300 K": [421, 235, 109, 44], "600 K": [543, 362, 193, 80], "900 K": [39, 409, 256, 112]}, "c": {"300 K": [403, 213, 76, -7], "600 K": [497, 307, 132, 1], "900 K": [202, 347, 173, 26]}}, "conductivity_over_relaxation_time_1e18_per_ohm_m_s": {"300 K": [0.055, 0.54, 4.6, 28], "600 K": [0.047, 0.46, 4.1, 28], "900 K": [0.12, 0.4, 3.6, 27]}, "conductivity_over_relaxation_time_by_axis_1e18_per_ohm_m_s": {"a": {"300 K": [0.046, 0.46, 4.4, 37], "600 K": [0.044, 0.43, 4.2, 37], "900 K": [0.14, 0.42, 4.0, 35]}, "c": {"300 K": [0.073, 0.7, 5.0, 10], "600 K": [0.052, 0.5, 3.9, 10], "900 K": [0.088, 0.35, 2.9, 9.9]}}, "undoped_seebeck_coefficient_microvolt_per_K": {"300 K": -131, "600 K": -121, "900 K": -119}, "undoped_seebeck_coefficient_with_scattering_by_density_of_states_microvolt_per_K": {"300 K": 168, "600 K": -54, "900 K": -129}, "undoped_seebeck_coefficient_by_axis_microvolt_per_K": {"a": {"300 K": -368, "600 K": -215, "900 K": -162}, "c": {"300 K": 419, "600 K": 148, "900 K": 35}}, "undoped_conductivity_over_relaxation_time_1e18_per_ohm_m_s": {"300 K": 4.6e-06, "600 K": 0.0077, "900 K": 0.12}, "undoped_conductivity_over_relaxation_time_by_axis_1e18_per_ohm_m_s": {"a": {"300 K": 4.9e-06, "600 K": 0.0085, "900 K": 0.14}, "c": {"300 K": 4.2e-06, "600 K": 0.0059, "900 K": 0.079}}, "undoped_carriers_of_each_sign_per_cm3": {"300 K": 39000000000000.0, "600 K": 7e+16, "900 K": 1.2e+18}, "fermi_level_below_the_valence_band_top_eV": {"300 K": [-0.06, 0.01, 0.12, 0.36], "600 K": [-0.18, -0.06, 0.09, 0.35], "900 K": [-0.29, -0.16, 0.04, 0.32]}, "conductivity_mass_in_electron_masses": {"300 K": [0.51, 0.52, 0.61, 0.99], "600 K": [0.61, 0.62, 0.69, 1.0], "900 K": [0.72, 0.73, 0.78, 1.1]}, "seebeck_mass_in_electron_masses": {"300 K": [0.54, 0.55, 0.75, 1.3], "600 K": [0.7, 0.71, 0.82, 1.2], "900 K": [0.85, 0.86, 0.92, 1.2]}, "highest_power_factor_over_relaxation_time_1e10_W_per_m_K2_s": {"300 K": 4.4, "600 K": null, "900 K": 28}, "doping_at_that_power_factor_per_cm3": {"300 K": 1e+20, "600 K": null, "900 K": 9e+20}, "seebeck_coefficient_at_that_power_factor_microvolt_per_K": {"300 K": 84, "600 K": null, "900 K": 108}, "with_a_coefficient_of_at_least_100_microvolt_per_K": {"highest_power_factor_over_relaxation_time_1e10_W_per_m_K2_s": {"300 K": 4.3}, "doping_at_that_power_factor_per_cm3": {"300 K": 9e+19}, "seebeck_coefficient_at_that_power_factor_microvolt_per_K": {"300 K": 101}}, "gap_of_these_bands_eV": 0.65}, "ground_state": {"method": "r²SCAN", "program": "dft", "energy_above_hull_meV_per_atom": 0, "magnetic_order": "none"}, "notes_on_the_results": {"notes": ["The undoped crystal's own electrons and holes change the coefficient by 10 μV/K or more up to 10¹⁸ per cm³ at 600 K and up to 10¹⁹ at 900 K, and the second set's often at heavier doping and lower temperature too. Those values hang on the gap, and on giving electrons and holes the same relaxation time. r²SCAN usually makes a gap too narrow. HSE06 gives these bands a gap of 1.13 eV.", "The bands have a gap of 0.65 eV, against a gap of 0.67 eV without spin–orbit coupling.", "The sums count the calculated bands' states within 1.2 eV of the band edges, with BoltzTraP2's limit on the Fermi function's argument (fd._FD_XMAX) set to 60. For the second set, our script finds the mean squared velocity at each energy in bins of 0.005 meV, on up to eight randomly shifted k-meshes.", "BoltzTraP2 interpolated the bands from 146 k-points that symmetry leaves distinct, and misses further points near the edges by about 1 meV. The crystal's lattice planes lie up to 13.3 Å apart, so each k-point near a band edge was put on a line of 12 across the zone, at right angles to those planes. As a check, the sums were repeated with lines of half as many, and with a Fourier series that is smoother from one line to the next, each time with other random shifts. That changes the given tables of Seebeck coefficients and conductivities by 5% or less, with a coefficient's size taken as at least 86 μV/K and at most 500. Any that it changes by over 5%, or doesn't give, is null, as is an axis's coefficient wherever its conductivity is. So is any mass or power factor that rests on one, or itself changes by over 10%, or whose best doping isn't settled.", "The undoped values hang on the gap, and the coefficient above all on the assumption that electrons and holes have the same relaxation time. At 300 K the two sets disagree even in its sign, so the bands alone don't settle it. At 300 and 600 K they hold only for a perfect crystal, since a real one's defects can outnumber so few carriers.", "The highest power factor is sought among the dopings of 10¹⁷ to 10²¹ per cm³ that give the coefficient the carriers' own sign, and leave the Fermi level within 0.5 eV of the gap. At 300 K its coefficient is under 100 μV/K in size, so the carriers' own conduction of heat would leave a poor thermoelectric.", "The remaining notes are on the crystal's structure and ground state.", "Learned potentials relaxed some other structures of this formula and put them higher, and DFT didn't calculate them, so one may still be lower.", "At its size, the gap in r²SCAN is typically 20 to 40% too narrow, by our tests, and can be under half the real one."]}, "run_times": {"this_property": ["r²SCAN+SOC single point with band energies, 3 runs (10 atoms, 192 k-points): from 10 s (bands at 28 k-points) to 12 s (bands at 77 k-points) on 16 vCPUs (AMD EPYC), summing to 32 s.", "r²SCAN+SOC single point with band energies (10 atoms, 192 k-points, bands at 70 k-points): 62 s on 4 vCPUs (Intel Xeon).", "BoltzTraP2, band interpolation and Boltzmann transport, 3 runs (10 atoms, 9 bands): from 20 s (110 irreducible k-points) to 23 s (146 irreducible k-points) on 4 vCPUs (AMD EPYC), summing to 63 s.", "Together these used 17 vCPU-minutes."]}}